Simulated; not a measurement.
{"formula": "BaGe2P2", "space_group": "P4_2mc", "property": "large polarons", "method": {"name": "r²SCAN, by Fröhlich's model and Feynman's solution of it, from the band masses, the Born charges and the vibrations at Γ", "program": "dft", "known_error": "In our tests on six simple semiconductors and halides, the electrons' coupling lay within 20% of the value that follows from measurements in five (listed by Devreese, arXiv:cond-mat/0004497) and was half of it in CuCl (whose measured phonon we took from memory), and holes, edges of d or f bands and compounds of Pb, Bi or Po weren't tested."}, "notes": ["Masses are in electron masses, at the polar phonons' energy from each band edge, and α is the Fröhlich coupling. The model leaves out short-range forces, which can trap a carrier whatever its α.", "Here k is in the reciprocal vectors of the cell that is given."], "caution": "Some of these results are doubtful; see the notes after them.", "values": {"electron_frohlich_coupling": 0.559, "electron_polaron_binding_meV": 12, "electron_polaron_mass_m_e": 0.35, "hole_frohlich_coupling": 0.577, "hole_polaron_binding_meV": 13, "hole_polaron_mass_m_e": 0.38, "mean_longitudinal_polar_phonon_meV": 22}, "structure": {"cell": {"a": 7.66, "c": 8.54}, "sites": [["Ba", "2a", 0, 0, 0], ["Ba", "2c", 0, 0.5, 0.0287], ["Ge", "4e", 0.1666, 0.5, 0.6174], ["Ge", "4e", 0.3321, 0.5, 0.369], ["P", "8f", 0.2349, 0.2503, 0.7588]], "relaxed_in": "r²SCAN", "starting_structure": "a measured one from the Crystallography Open Database"}, "ground_state": {"method": "r²SCAN", "program": "dft", "energy_above_hull_meV_per_atom": 0, "magnetic_order": "none"}, "notes_on_the_results": {"notes": ["ε∞ is 10.85 and ε₀ is 18.4, and 1/ε∞ − 1/ε₀, as a mean over directions, is 0.0378. The longitudinal polar modes that screen most lie between 10 and 46 meV. One mean stands for them only roughly.", "Electrons, at a point near k = (0.3, 0, 0): the conductivity mass is 0.32, and α uses ⟨√m⟩² = 0.33. Summed over the polar modes, α is 0.56, and with a mean phonon of 22 meV the length √(ħ/2mω) is 23.1 Å. The polaron is bound by 12.3 meV, and its mass is 0.35.", "Holes, at Γ: the conductivity mass is 0.35, and α uses ⟨√m⟩² = 0.35. Summed over the polar modes, α is 0.58, and with a mean phonon of 22 meV the length √(ħ/2mω) is 22.5 Å. The polaron is bound by 12.7 meV, and its mass is 0.38.", "With so narrow a calculated gap, ε∞ and a light band's mass can be far off, and the polarons' values with them.", "The remaining notes are on the crystal's structure and ground state.", "At its size, the gap in r²SCAN is typically 20 to 40% too narrow, by our tests, and can be under half the real one."]}, "run_times": {"this_property": ["r²SCAN DFPT Γ-point phonons, permittivity and Born charges with their ground state (20 atoms, 48 k-points, 192-point k-mesh for the density and further k-points of its own for the field's response): 12 min on 4 vCPUs (Intel Xeon 6975P-C).", "r²SCAN single point with band energies, 2 runs (20 atoms, 48 k-points): 27 s (bands at 49 k-points) and 44 s (bands at 98 k-points) on 16 vCPUs (AMD EPYC).", "Together these used 67 vCPU-minutes."]}}